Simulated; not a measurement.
{"material": "Tm on InAlAs₂(001)", "family": "semiconductors under one contact", "design": {"semiconductor": "InAlAs2", "face": "(001)", "contact": "Tm"}, "name": "Tm on InAlAs₂(001)", "semiconductor": "InAlAs2", "semiconductor_face": "(001)", "contact": "Tm", "contact_structure": "hcp", "contact_space_group": "P6_3/mmc", "spin": "none, so any magnetic order is left out", "terminating_element": null, "segregated_element": null, "method": "Periodic cells of alternating semiconductor and contact, each with two interfaces and its own orientation of the contact, which takes the strain. The learned potential PET-MAD chose each cell's endings and arrangement. Our DFT code then relaxed all but the semiconductor's middle in r²SCAN (PAW, 480 eV). A barrier joins r²SCAN's Fermi level to the bulk's HSE06 band edges through the electrostatic potential in that middle, with spin–orbit coupling in the valence edge. It and the interface energy are means of the cell's two interfaces. The interface energy is against the bulk semiconductor and the strained contact, whose strain energy is the learned potential's, at the chemical potentials given, which are in the middle of any range that is left free, and against the pure element for any added atoms. That with no reservoir has each cell at the potentials that favour it least, of those that the two crystals allow with the difference between the two mixed elements held as given. A relaxation has settled once its forces are under 0.12 eV/Å and the next step promises under 0.03 eV, or once they are under 0.35 eV/Å and two steps have gained under 0.03 eV.", "check_against_measurements": {"summary": "The calculated electron barriers were compared with 84 published values, for cleanly laid metals and a few silicides on 16 semiconductors, and their difference between two semiconductors under one contact was 0.42 eV off (root mean square), or 0.38 eV without two partly finished cases. Diamond, SiC, GaN and ZnO were then set aside, as their barriers had been 0.6 to 1.2 eV off in separate checks of changing the contact, and on the other eleven it was 0.30 eV off, against 0.58 eV for predicting none, with barriers that were 0.16 eV too low on average, and nearly 0.4 eV on ZnS, ZnTe and CdTe. The difference between two contacts on one III–V crystal was worse than predicting none, and so was that between two nitrides or other such compounds on Si or Ge. On Ge, counting a later comparison, six of the seven contacts that were calculated under 0.35 eV measure 0.49 to 0.60. The ordered alloys, InAs, GaSb, AlSb, AlP, BP, BAs, BeTe, CdSe, the polar faces of CdS, compound contacts on any of these but Si and Ge, hole barriers, interface energies and the effect of changing the face are unchecked.", "properties": {"electron barrier": {"bar": "missed, with an error in a change of 0.42 eV, against a bar of 0.40 and 1.50 for predicting no change, once two partly finished cases are counted", "least_change_taken_as_resolved": "0.45 eV"}}, "failed": {"a barrier's change between two contacts on one III–V crystal": "an error in a change of 0.22 eV, against a bar of 0.40 and 0.17 for predicting no change", "a barrier's change between two nitrides or other such compounds on Si or Ge": "an error in a change of 0.36 eV, against a bar of 0.40 and 0.26 for predicting no change"}}, "known_limit": "Where our DFT code holds a lanthanide's 4f shell in the core, it uses pslibrary's PAW files with an added f projector. That projector was set by agreement with VASP, so a repeat in VASP isn't wholly independent.", "notes": ["arsenic's chemical potential is against its layers as r²SCAN relaxed them, which lie much further apart than in grey arsenic", "the 4f electrons of Tm are held in the core, as for a trivalent atom", "every interface is clean and at 0 K; the search lets the outer 3 to 4 Å of each crystal mix, which for a reactive metal can take up most or all of the contact, as that may be only 11 Å thick", "the search is short and can miss the lowest arrangement, and the barriers have no image lowering or band bending", "the k-mesh is shifted to leave out the zone's centre, so states at a band's very edge aren't sampled; a negative barrier means that the Fermi level lies in the band, and its size is rough", "VASP supplied the band edges' small steps from the k-mesh to the true extrema, and the spin–orbit shift", "the learned potential was given Y in place of Tm", "the two mixed elements' chemical potentials differ as the energies of formation of InAs and AlAs do, or as nearly as the contact allows", "InAlAs₂ is an ordered crystal, which stands for the alloy with equal parts"], "caution": "Some of these results are doubtful; see the notes after them.", "electron_barrier_eV": 0.54, "hole_barrier_eV": 0.82, "hse06_band_gap_eV": 1.36, "interface_energy_J_per_m2": -2.95, "interface_energy_with_no_reservoir_J_per_m2": -2.66, "values_are": "means over the cells", "cells_without_a_result": 0, "barrier_standard_error_eV": 0.39, "barrier_standard_error_is": "from the difference between a cell's two interfaces", "chemical_potentials_against_the_elements_eV": {"In": -0.37, "Al": -0.85, "As": -0.37, "Tm": 0.0}, "cells": [{"contact_face": "(0001)", "contact_strains_percent": [-0.9, -4.7], "area_angstrom2": 51.8, "formula": "Al11As28In12Tm30", "electron_barrier_eV": 0.54, "hole_barrier_eV": 0.82, "interface_energy_J_per_m2": -2.95, "rough_electron_barriers_at_the_semiconductors_upper_and_lower_faces_from_the_field_in_its_middle_eV": [0.93, 0.15], "depth_of_the_deepest_atom_whose_bonding_differs_from_the_bulks_angstrom": 4.5, "k_mesh": [6, 4, 1], "largest_force_eV_per_angstrom": 0.094, "relaxation_settled": true, "thickest_mixed_layer_angstrom": 4.8, "contact_atoms": 30, "contact_atoms_over_3.6_angstrom_from_the_semiconductors": 10, "structure_from_the_learned_potential": {"lattice_angstrom": [[4.156, 4.156, 0.0], [-8.311, 4.156, 0.0], [-0.517, -2.548, 42.202]], "species": ["Tm", "Tm", "Tm", "Tm", "Tm", "As", "As", "As", "Tm", "Tm", "Tm", "As", "In", "In", "Tm", "Tm", "As", "As", "As", "In", "Al", "Al", "Al", "As", "As", "As", "In", "In", "In", "As", "As", "As", "Al", "Al", "Al", "As", "As", "As", "In", "In", "In", "As", "As", "As", "Al", "Al", "Al", "As", "As", "As", "In", "In", "In", "Al", "As", "As", "As", "Tm", "Tm", "Al", "Tm", "Tm", "Tm", "As", "As", "As", "Tm", "Tm", "Tm", "Tm", "Tm", "Tm", "Tm", "Tm", "Tm", "Tm", "Tm", "Tm", "Tm", "Tm", "Tm"], "cartesian_positions_angstrom": [[-3.654, 6.729, -16.77], [-1.105, 4.106, -17.067], [-4.352, 3.212, -16.903], [2.214, 4.966, -16.813], [-6.743, 5.682, -16.903], [0.081, 5.226, -14.824], [-8.249, 4.868, -14.647], [-4.252, 4.99, -14.598], [-1.922, 6.979, -13.488], [-2.162, 2.927, -13.646], [-6.233, 7.203, -13.696], [-0.042, 3.645, -11.918], [-4.072, 9.183, -11.714], [-4.479, 5.502, -11.639], [1.929, 3.528, -9.875], [-1.963, 4.309, -9.97], [-4.055, 2.777, -11.328], [-0.342, 1.917, -8.773], [-3.994, 6.283, -8.801], [-3.88, 2.104, -8.668], [-4.144, 4.38, -7.275], [0.065, -0.041, -7.301], [-0.058, 3.871, -7.24], [-6.207, 4.17, -5.922], [2.081, 4.105, -5.967], [-2.088, 4.181, -5.89], [-2.078, 6.233, -4.298], [-6.233, 6.233, -4.298], [-2.078, 2.078, -4.298], [-4.156, 2.078, -2.695], [-4.156, 6.233, -2.695], [0.0, 2.078, -2.695], [-4.156, 4.156, -1.348], [0.0, 0.0, -1.348], [0.0, 4.156, -1.348], [-6.233, 4.156, 0.0], [2.078, 4.156, 0.0], [-2.078, 4.156, 0.0], [-2.078, 6.233, 1.603], [-6.233, 6.233, 1.603], [-2.078, 2.078, 1.603], [-4.156, 2.078, 3.206], [-4.156, 6.233, 3.206], [0.0, 2.078, 3.206], [-4.156, 4.156, 4.554], [0.0, 0.0, 4.554], [0.0, 4.156, 4.554], [-6.232, 4.058, 5.934], [2.077, 4.221, 5.93], [-2.069, 4.155, 5.918], [1.42, 2.059, 7.228], [-2.422, 2.127, 7.638], [-2.41, 6.16, 7.69], [-0.02, 2.109, 9.518], [-0.923, 4.196, 10.529], [3.284, 4.083, 10.582], [-4.959, 4.144, 10.554], [-2.969, 2.049, 10.751], [-2.919, 6.232, 10.758], [1.977, 1.995, 11.108], [-0.765, 4.086, 13.32], [3.45, 4.184, 13.361], [-4.909, 4.112, 13.36], [-2.884, 2.012, 13.779], [-2.841, 6.164, 13.791], [1.429, 2.122, 13.874], [1.214, 4.248, 16.287], [-4.704, 6.04, 16.301], [-1.357, 6.641, 16.373], [-2.296, 3.422, 16.385], [0.402, 0.994, 16.516], [-1.608, 1.548, 19.338], [1.753, 2.382, 19.34], [-4.104, 4.047, 19.32], [-0.747, 4.844, 19.312], [-3.237, 7.327, 19.349], [1.14, 4.259, 22.277], [0.343, 0.957, 22.33], [-1.289, 6.78, 22.313], [-2.196, 3.486, 22.314], [-4.661, 5.971, 22.347]]}, "structure_relaxed_in_r2scan": {"lattice_angstrom": [[4.156, 4.156, 0.0], [-8.311, 4.156, 0.0], [-0.565, -2.572, 41.652]], "species": ["Tm", "Tm", "Tm", "Tm", "Tm", "As", "As", "As", "Tm", "Tm", "Tm", "As", "In", "In", "Tm", "Tm", "As", "As", "As", "In", "Al", "Al", "Al", "As", "As", "As", "In", "In", "In", "As", "As", "As", "Al", "Al", "Al", "As", "As", "As", "In", "In", "In", "As", "As", "As", "Al", "Al", "Al", "As", "As", "As", "In", "In", "In", "Al", "As", "As", "As", "Tm", "Tm", "Al", "Tm", "Tm", "Tm", "As", "As", "As", "Tm", "Tm", "Tm", "Tm", "Tm", "Tm", "Tm", "Tm", "Tm", "Tm", "Tm", "Tm", "Tm", "Tm", "Tm"], "cartesian_positions_angstrom": [[-3.666, 6.69, -16.712], [-1.052, 4.076, -16.948], [-4.326, 3.186, -16.817], [2.244, 4.923, -16.714], [-6.729, 5.618, -16.804], [0.135, 5.246, -14.765], [-8.235, 4.81, -14.59], [-4.258, 4.975, -14.584], [-1.904, 7.007, -13.54], [-2.167, 2.937, -13.621], [-6.249, 7.188, -13.691], [-0.042, 3.584, -11.933], [-4.196, 9.12, -11.661], [-4.475, 5.498, -11.687], [1.894, 3.363, -9.94], [-1.928, 4.398, -10.094], [-4.023, 2.77, -11.378], [-0.471, 1.947, -8.742], [-3.967, 6.288, -8.807], [-3.698, 2.093, -8.719], [-4.14, 4.364, -7.297], [0.022, -0.048, -7.306], [-0.071, 3.892, -7.224], [-6.222, 4.17, -5.938], [2.067, 4.108, -5.951], [-2.103, 4.191, -5.877], [-2.078, 6.233, -4.298], [-6.233, 6.233, -4.298], [-2.078, 2.078, -4.298], [-4.156, 2.078, -2.695], [-4.156, 6.233, -2.695], [0.0, 2.078, -2.695], [-4.156, 4.156, -1.348], [0.0, 0.0, -1.348], [0.0, 4.156, -1.348], [-6.233, 4.156, 0.0], [2.078, 4.156, 0.0], [-2.078, 4.156, 0.0], [-2.078, 6.233, 1.603], [-6.233, 6.233, 1.603], [-2.078, 2.078, 1.603], [-4.156, 2.078, 3.206], [-4.156, 6.233, 3.206], [0.0, 2.078, 3.206], [-4.156, 4.156, 4.554], [0.0, 0.0, 4.554], [0.0, 4.156, 4.554], [-6.239, 4.079, 5.932], [2.078, 4.224, 5.93], [-2.075, 4.178, 5.93], [1.363, 2.072, 7.264], [-2.296, 2.136, 7.666], [-2.474, 6.192, 7.706], [-0.012, 2.134, 9.614], [-0.9, 4.232, 10.677], [3.337, 4.112, 10.7], [-4.943, 4.126, 10.645], [-2.947, 2.07, 10.812], [-2.926, 6.241, 10.786], [1.962, 1.984, 11.162], [-0.79, 4.126, 13.412], [3.434, 4.216, 13.436], [-4.919, 4.126, 13.419], [-2.902, 2.042, 13.778], [-2.853, 6.192, 13.77], [1.412, 2.137, 13.89], [1.223, 4.236, 16.283], [-4.694, 6.029, 16.298], [-1.373, 6.645, 16.375], [-2.269, 3.376, 16.393], [0.406, 0.952, 16.512], [-1.622, 1.516, 19.21], [1.742, 2.357, 19.178], [-4.118, 4.01, 19.186], [-0.756, 4.8, 19.189], [-3.248, 7.289, 19.203], [1.137, 4.245, 21.97], [0.362, 0.956, 21.995], [-1.27, 6.782, 21.983], [-2.182, 3.481, 22.001], [-4.648, 5.984, 22.016]]}}], "notes_on_the_results": {"notes": ["in cell 1 the two interfaces together are rich in the semiconductor's anions, as the search could choose among a face's endings and add atoms; a real contact with fewer to draw on could have another barrier", "in its cell the two crystals have mixed, so the interface isn't abrupt: the barrier there is that of the mixed layer found, and not of the contact's own crystal and face, and the interface energy includes the heat of that reaction, as far as this thin cell and short search let it go", "the search could add or remove atoms at the chemical potentials given, as if from a reservoir, and the interface energy includes what that gained; had the two crystals been their only source, with pure elements left over or the alloy's proportions shifted, the same cells would give −2.66 J/m², or less if those elements reacted in turn", "the learned potential has this contact's own cell up to 4% from r²SCAN's, so its choice of cells, and the strain energy that the interface energy rests on, are less sure", "along (001) this ordered alloy is a stack of pure planes, and the search tried only three of each face's four endings, so which parent compound's layer meets the contact, and a surplus of up to a plane, may come from that limit or from only a slight preference"]}, "run_times": ["structure search with the learned potential PET-MAD (81 atoms): 429 s on 16 vCPUs (AMD EPYC).", "r²SCAN relaxation in our DFT code (81 atoms): 97 s on 16 vCPUs (AMD EPYC).", "r²SCAN single point in our DFT code (81 atoms): 566 s on 16 vCPUs (AMD EPYC)."]}